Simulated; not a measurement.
{"formula": "MgZr3Zn4", "space_group": "I4/mmm", "property": "orbital make-up of the electronic states", "method": {"name": "r²SCAN, with Löwdin's projections of the states", "program": "our DFT code", "known_error": "In our tests on 61 crystals, our DFT code and VASP agreed within 0.05 eV on a centre and 1 point on a share nine times in ten, but another choice of orbitals often changes a share by 10 to 60% of itself, and typically moves a centre by 0.1 eV, or by 0.3 for an early metal's d and 0.7 for a metal's p."}, "notes": ["Our DFT code projects the states on free atoms' orbitals, made orthogonal by Löwdin's method, and our own script averages over energy, so counts and shares are approximate.", "A shell's centre is the mean energy of the middle 80% of its filled states, over all its element's atoms, and its marks are the means around their 10% and 90% points. Its count includes its share of the bonds, so a formally empty shell has one too.", "In our tests against measurement (in arXiv:1505.05245 and arXiv:2007.11150), r²SCAN put the d states of Zn and Cd 1.6 to 3.2 eV too high.", "Energies are from the Fermi level, and states are counted down to −17 eV. A shell may have gaps between its marks, so its centre is a mean and needn't be a level. Weight in a distant band can pull a mark far out, and the centre too.", "Densities of states are of both spins, and are converged to about 5%, except beside narrow peaks and in dips. Those at the Fermi level are averaged over about 0.1 eV, so beside a steep edge they take in its tail.", "The rest of the states lies in shells that aren't named, such as most elements' outer s, or in no orbital, as between the atoms. Most metals' empty p shells aren't projected on, so their neighbours' counts and shares take in part of that weight."], "structure": {"cell": {"a": 4.588, "c": 13.595}, "sites": [["Mg", "2a", 0, 0, 0], ["Zr", "2b", 0, 0, 0.5], ["Zr", "4e", 0, 0, 0.2454], ["Zn", "8g", 0, 0.5, 0.1205]], "relaxed_in": "r²SCAN", "starting_structure": "a calculated one from the Alexandria database"}, "values": {"filled_shells": {"Zr 4d": {"electrons_per_atom": 3.7, "centre_eV": -1.82, "lower_mark_eV": -5.0, "upper_mark_eV": -0.4}, "Zn 3d": {"electrons_per_atom": 9.9, "centre_eV": -7.46, "lower_mark_eV": -7.6, "upper_mark_eV": -7.3}}, "states_at_the_fermi_level_per_eV_per_atom": 0.34, "mean_states_per_eV_per_atom_in_ranges_from_the_fermi_level": {"−1.5 to 0 eV": 0.62, "−0.3 to 0 eV": 0.39, "0 to 0.3 eV": 0.38, "0 to 1.5 eV": 0.59}, "shares_at_the_fermi_level_percent": {"Zr 4d": 77, "Zn 3d": 1, "the rest": 21}, "states_at_the_fermi_level_per_eV_per_atom_of_its_element": {"Zr 4d": 0.71, "Zn 3d": 0.009}}, "ground_state": {"method": "r²SCAN", "program": "our DFT code", "energy_above_hull_meV_per_atom": 12, "magnetic_order": "none"}, "notes_on_the_results": {"notes": ["Within 1.5 eV of the Fermi level the density of states, per eV and atom and averaged over about 0.1 eV, is highest (1.00) at +1.25 eV. Within 1.5 eV of the Fermi level it is lowest (0.31) at −0.10 eV."]}, "run_times": {"this_property": ["Our DFT code, r²SCAN single point with density of states (8 atoms, 8×8×8 k-mesh, 15×15×15 k-mesh for the density of states): 17 s on 16 vCPUs (AMD EPYC)."]}}